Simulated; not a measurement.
{"formula": "Y3Pd12Ga", "space_group": "P4/mmm", "property": "relaxed structure and formation energy", "method": {"name": "r²SCAN", "program": "dft", "known_error": "On alloys and other crystals with few anions or none in our tests, it missed measured formation enthalpies by 0.05 eV per atom and volumes by 1.5% on average. Its competing phases and elements may have used any of our builds. Put on one zero, their energies agreed within 0.13 meV per atom in nine of ten, but about one magnetic run in fifty ended in another state."}, "notes": ["A learned potential took the relaxation's first steps, and DFT finished it. No distortion of lower symmetry was looked for, except any that an order of spins or orbitals brings, so the crystal may be unstable against one.", "The hull is built from a list of measured and predicted phases of these elements, in the same method. Most of those were relaxed by a learned potential and then loosely by DFT, which in a few left the potential's cell as it was.", "In our tests the cohesive energies of 22 transition metals missed by 0.4 eV per atom on average, and a compound carries its elements' errors in proportion.", "The states at the Fermi level are averaged over about 0.1 eV.", "A label such as Y1 counts that element's sites, in the structure's order.", "The formation energy is relative to hcp Y (ferromagnetic in r²SCAN, unlike the real metal; the moments lower that metal by about 40 meV per Y atom), fcc Pd (ferromagnetic in r²SCAN, unlike the real metal; the moments lower that metal by about 10 meV per Pd atom) and α-Ga.", "Our list of phases has no other structure of this formula, so none was compared."], "structure": {"cell": {"a": 4.076, "c": 15.944}, "sites": [["Y", "1a", 0, 0, 0], ["Y", "2g", 0, 0, 0.2583], ["Pd", "1c", 0.5, 0.5, 0], ["Pd", "1d", 0.5, 0.5, 0.5], ["Pd", "2h", 0.5, 0.5, 0.2581], ["Pd", "4i", 0, 0.5, 0.1289], ["Pd", "4i", 0, 0.5, 0.3882], ["Ga", "1b", 0, 0, 0.5]], "relaxed_in": "r²SCAN", "before_relaxation": {"source": "a calculated one from the Alexandria database", "space_group": "P4/mmm", "cell": {"a": 4.113, "c": 16.082}, "sites": [["Y", "1a", 0, 0, 0], ["Y", "2g", 0, 0, 0.258], ["Pd", "1c", 0.5, 0.5, 0], ["Pd", "1d", 0.5, 0.5, 0.5], ["Pd", "2h", 0.5, 0.5, 0.2583], ["Pd", "4i", 0, 0.5, 0.1289], ["Pd", "4i", 0, 0.5, 0.3878], ["Ga", "1b", 0, 0, 0.5]]}}, "values": {"formation_energy_eV_per_atom": -0.771, "energy_above_hull_meV_per_atom": 17, "cohesive_energy_eV_per_atom": 4.8, "band_gap_eV": 0.0, "states_at_fermi_level_per_eV_per_atom": 0.57, "unenhanced_sommerfeld_coefficient_mJ_per_K2_per_mol_of_atoms": 1.35, "density_g_per_cm3": 10.11, "volume_Å3_per_atom": 16.56, "magnetic_order": "none", "dimensions_of_bonding": 3, "is_polar": false, "nearest_neighbours_Å": {"Pd–Ga": 2.71, "Pd–Pd": 2.71, "Y–Pd": 2.88}, "neighbours": {"Y1 and Y2": "12 Pd at 2.88 to 2.91 Å [cuboctahedron]", "Pd1, Pd3 and Pd4": "4 Y at 2.88 to 2.90 Å and 8 Pd at 2.88 to 2.91 Å [cuboctahedron]", "Pd2": "8 Pd at 2.71 Å and 4 Ga at 2.88 Å [cuboctahedron]", "Pd5": "8 Pd (2 at 2.71, 4 at 2.88 and 2 at 2.91 Å), 2 Ga at 2.71 Å and 2 Y at 2.91 Å [cuboctahedron]", "Ga": "12 Pd (8 at 2.71 and 4 at 2.88 Å) [cuboctahedron]"}, "shortest_distances_of_other_pairs_Å": {"Y–Ga": 3.85}, "lowest_mixture_of_other_formulas": [{"formula": "YPd3", "space_group": "Pm-3m", "share_of_atoms": 0.75, "formation_energy_eV_per_atom": -0.883, "structure_is_from": "the Materials Project"}, {"formula": "Pd13Ga5", "space_group": "C2/m", "share_of_atoms": 0.188, "formation_energy_eV_per_atom": -0.558, "structure_is_from": "the Materials Project"}, {"formula": "Pd5Ga", "space_group": "Pnma", "share_of_atoms": 0.062, "formation_energy_eV_per_atom": -0.351, "structure_is_by_analogy": true}], "energy_above_that_mixture_meV_per_atom": 17}, "notes_on_the_results": {"notes": ["The relaxed crystal is itself among the listed phases, one from Alexandria.", "No lower state came from starting with parallel spins."]}, "run_times": {"relaxation_and_ground_state": ["The learned potential PET-MAD, first guess at the structure, which DFT may not use (16 atoms): 14 s on 4 vCPUs (AMD EPYC).", "r²SCAN single point, 4 runs (16 atoms): from 18 s (32 k-points, spin-polarised) to 55 s (144 k-points, spin-polarised, light settings) on 4 vCPUs, summing to 2.3 min.", "r²SCAN single point (16 atoms, 768 k-points): 13 s on 16 vCPUs (AMD EPYC).", "r²SCAN relaxation (16 atoms, 243 k-points, 4 steps): 13 s on 16 vCPUs (AMD EPYC).", "r²SCAN single point with band energies (16 atoms, 196 k-points, bands at 103 k-points): 19 s on 16 vCPUs (AMD EPYC).", "Together these used 22 vCPU-minutes."]}}